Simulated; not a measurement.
{"formula": "Sr6ON2F3", "space_group": "C2/m", "property": "Bader charges", "method": {"name": "r²SCAN, with Bader's analysis of the density", "program": "our DFT code", "known_error": "In our tests on over 100 crystals, our DFT code's and VASP's mean charges of an element differed by 0.01 e in the median, and by about 0.3 e at most, in perchlorates, where our DFT code's match a calculation with all the electrons."}, "notes": ["Sites are numbered by element in the order of the structure's list, and are given only where an element's atoms differ by 0.05 e or more.", "A Bader charge is not an oxidation state: in a salt it's usually smaller, and in an alloy it also counts how the atoms share the space.", "Our own script averages the atoms' charges, and gives any maximum of the density on a bond between two like atoms of a non-metal or metalloid to those atoms.", "The remaining notes are on the crystal's structure and ground state.", "r²SCAN can choose the wrong magnetic order, or give one to a crystal that really has none."], "values": {"mean_charges_e": {"Sr": 1.42, "O": -1.56, "N": -2.0, "F": -0.91}, "charges_of_unlike_sites_e": {"Sr1": 1.3, "Sr2": 1.48}, "mean_basin_volumes_Å3": {"Sr": 19.6, "O": 17.9, "N": 21.5, "F": 16.5}, "electrons_outside_the_atoms_per_formula_unit": null}, "structure": {"cell": {"a": 6.389, "b": 11.588, "c": 6.483, "beta": 104.13}, "sites": [["Sr", "4i", 0.2858, 0, 0.7849], ["Sr", "8j", 0.2197, 0.1667, 0.2279], ["O", "2a", 0, 0, 0], ["N", "4g", 0, 0.3338, 0], ["F", "2d", 0, 0.5, 0.5], ["F", "4h", 0, 0.2299, 0.5]], "relaxed_in": "r²SCAN", "starting_structure": "a calculated one from the Alexandria database"}, "ground_state": {"method": "r²SCAN", "program": "our DFT code", "energy_above_hull_meV_per_atom": 75, "magnetic_order": "antiferromagnetic"}, "notes_on_the_results": {"notes": ["The density has maxima away from the nuclei, whose electrons belong to no atom.", "Some maxima of the density away from the nuclei are so faint that a small change of the density could remove them, so we give no value for the electrons outside the atoms. Summed over a formula unit's atoms, the charges equal the number of those electrons, so the mean charges share that doubt.", "The remaining notes are on the crystal's structure and ground state.", "Each spin is spread over several atoms or lies between them. The spin density's absolute value adds up to 0.92 μB per formula unit, and the moments within atomic spheres, without their signs, to 0.15. The state that counts as parallel spins has a net moment of 1.00 μB per formula unit."]}, "run_times": {"this_property": ["Our DFT code, r²SCAN single point with Bader charges (24 atoms, 240 k-points, spin-polarised): 3.3 min on 16 vCPUs (Intel Xeon)."]}}